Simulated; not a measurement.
{"formula": "Pr3Co11B4", "space_group": "P6/mmm", "property": "magnetic ground state among collinear orders", "method": {"name": "r²SCAN", "program": "our DFT code", "known_error": "On metals of V to Ni other than oxides and halides in our tests, it told rightly whether a magnet has a net moment or is an antiferromagnet in 82 of 96, made strong magnets' net moments 14% too large on average, and gave moments to 13 of 22 that have no magnetic order. Its competing phases and elements may have used any of our builds. Put on one zero, their energies agreed within 0.13 meV per atom in nine of ten, but about one magnetic run in fifty ended in another state."}, "notes": ["The moments are spins alone, and a site's is that within a sphere whose radius is about 0.4 of its atom's shortest bond.", "A label such as Pr1 counts that element's sites, in the structure's order.", "Moments that are too large can reverse the polarisation's sign, as they do in iron.", "Pr is calculated as trivalent, with its 4f electrons held in the core, so their moment and levels are left out. Its PAW file is pslibrary's, regenerated with an added f projector that was set by agreement with VASP.", "r²SCAN puts the magnetic metals Cr, Fe and Co too low in energy beside many of their compounds, so one that has been made can seem unstable, most of all where that element is among its competing phases.", "In our tests r²SCAN made most magnetic metals' net moments too large, a few by over half. A weak moment can be several times too large, and even a large one may not be real."], "caution": "Some of these results are doubtful; see the notes after them.", "values": {"magnetic_order_without_4f_moments": "ferromagnetic", "kind_of_order_is_decided_in_this_method": true, "net_moment_without_4f_moments_μB_per_formula_unit": 9.7, "magnetisation_without_4f_moments_T": 0.51, "site_moments_without_4f_moments_μB": {"Pr1": -0.25, "Pr2": -0.11, "Co1": 1.98, "Co3": 1.29, "B": -0.03}, "spin_polarisation_at_fermi_level_percent_without_4f_moments": -66, "list_of_orders": [{"order": "parallel spins with another filling of the orbitals", "energy_meV_per_magnetic_atom": -5.8}, {"order": "parallel spins", "energy_meV_per_magnetic_atom": 0}, {"order": "spins opposed in none of the Co1–Co3 pairs at 2.45 Å, none of the Co3–Co3 pairs at 2.58 Å and all at 5.76 Å", "energy_meV_per_magnetic_atom": 8.2}, {"order": "spins opposed in all of the Co1–Co3 pairs at 2.45 Å, none of the Co3–Co3 pairs at 2.58 Å and none at 5.76 Å", "energy_meV_per_magnetic_atom": 216}]}, "structure": {"cell": {"a": 5.16, "c": 9.647}, "sites": [["Pr", "1a", 0, 0, 0], ["Pr", "2e", 0, 0, 0.3432], ["Co", "2c", "1/3", "2/3", 0], ["Co", "3g", 0.5, 0, 0.5], ["Co", "6i", 0.5, 0, 0.202], ["B", "4h", "1/3", "2/3", 0.3516]], "relaxed_in": "r²SCAN", "starting_structure": "a measured one from the Crystallography Open Database"}, "ground_state": {"method": "r²SCAN", "program": "our DFT code", "energy_above_hull_meV_per_atom": 90}, "notes_on_the_results": {"notes": ["By their coarse meshes of k-points, the list's energies can be several meV off.", "The polarisation is averaged over about 0.1 eV, and is negative since it favours the minority spin.", "This is the lowest state found from 13 collinear starts. The list's distances and energies, per magnetic atom, are from rougher runs with fewer k-points, on the structure relaxed from parallel spins. With the two compared states relaxed and with the full k-points, the best other state lies 6.8 meV per magnetic atom higher. The list leaves out further states, from +56 up. The atoms that count as magnetic here are 8/11 of the Co."]}}